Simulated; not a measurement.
{"formula": "CsCeCrO4", "space_group": "Imma", "property": "magnetocrystalline anisotropy and orbital moments", "method": {"name": "r²SCAN with spin–orbit coupling, in the projected form, by second variation, without the spins' canting", "program": "dft", "known_error": "On insulators with first-row d³ or high-spin d⁵ ions in our tests, it missed the measured anisotropy by up to 0.35 meV per magnetic atom. On eight of those in the DFT code, second variation missed by up to 0.13 meV, which was half of that crystal's measured value, and gave the wrong sign for one with a tiny anisotropy. r²SCAN has no unique form for spins that can tilt. On 60 random magnets with small cells, in the DFT code but with older PAW data and coarser k-meshes, the spin–orbit part in its multicollinear form, which we trust less, differed from the projected form's by a median of 21%, and had the other sign for 6."}, "notes": ["The anisotropy is for 0 K, and includes the dipolar energy. We haven't tested the orbital moments against measurements.", "An element's sites are numbered as they come in the structure.", "The remaining notes are on the crystal's structure and ground state.", "In our tests on oxides, the gap in r²SCAN with a U missed measured ones by 0.5 eV on average, and was about as often too wide as too narrow.", "r²SCAN+U can choose the wrong magnetic order, or give one to a crystal that really has none."], "caution": "Some of these results are doubtful; see the notes after them.", "values": {"anisotropy_constant_MJ_per_m3": 0.017, "anisotropy_energy_meV_per_magnetic_atom": 0.012, "easy_axis": "b", "hard_axis": "a", "direction_is_clear_of_the_known_error": false, "spin_magnetisation_T": 0.31, "orbital_moments_μB": {"spins along b": {"Ce": -0.062, "Cr": -0.032, "O2": -0.001}, "spins along c": {"Ce": -0.036, "Cr": -0.026, "O2": 0.002}}}, "structure": {"cell": {"a": 6.424, "b": 7.475, "c": 9.435}, "sites": [["Cs", "4e", 0, 0.25, 0.6575], ["Ce", "4a", 0, 0, 0], ["Cr", "4c", 0.25, 0.25, 0.25], ["O", "8h", 0, 0.0792, 0.2327], ["O", "8i", 0.2086, 0.25, 0.0336]], "relaxed_in": "r²SCAN+U (U = 1 eV on Ce and 1 eV on Cr)", "starting_structure": "a calculated one from the Alexandria database"}, "ground_state": {"method": "r²SCAN+U", "program": "dft", "energy_above_hull_meV_per_atom": 313, "magnetic_order": "ferromagnetic"}, "notes_on_the_results": {"notes": ["Spin–orbit coupling is added to the collinear state by second variation. In r²SCAN the spin moments within atomic spheres are Ce 0.13, Cr 2.46 μB. This calculation leaves out the U, so its moments and gap differ from the ground state's. Without spin–orbit coupling, and on a rough k-mesh, the gap is about 0.5 eV.", "The easiest direction comes out as b. Spins along c cost 0.0118 meV per magnetic atom more, and along a, the hardest, 0.0821. The barrier between the first two is K = 0.0166 MJ/m³, to within about 0.0001 from the k-points and their smearing. K is less than semilocal functionals usually miss by in an insulator, so which direction is easier isn't settled.", "In meV per magnetic atom, the energy along c less that along b is made of +0.0140 from spin–orbit coupling in second variation and −0.0022 from the dipolar fields between the atoms (without a sample's shape). Half the change in each element's spin–orbit energy is Cs +0.0038, Ce −0.0130, Cr +0.0305, O −0.0072. That splits what two elements cause together equally between them, and would add up to the first part if second order were exact.", "Orbital moments are means over a site's atoms, projected on orthogonalised (Löwdin) atomic orbitals, in second variation, and positive where parallel to the atom's spin.", "The anisotropy field 2|K|/M would be 0.135 T and the hardness 0.47, but no field, magnetic hardness or energy product is given as a value, since K's sign isn't settled.", "The dipolar part is summed over the spin density of the run without spin–orbit coupling. It leaves out each atom's field on itself, taking an atom to be all the points that lie nearest to it. With touching spheres as the atoms, it would be +0.0021 meV per magnetic atom, in place of −0.0022.", "In its projected form, r²SCAN sees the spin density only along the direction that is being tested, so a tilt of the spins away from that direction has no exchange field. Symmetry lets the spins cant when they lie along some of these directions. The projected form leaves out the energy of that canting, which can exceed the whole anisotropy, and reverse its sign. Second variation in the multicollinear form, which includes canting but can also give an ion a false anisotropy, above all one of spin ½, would make the whole energy along c less that along b −0.259 meV per magnetic atom, in place of +0.012, and c the easiest direction.", "The finest k-mesh has 600 points, with a smearing of 0.05 eV. The directions are compared by their free energies at that smearing. The PAW data and the cutoff, of 594 eV, are the defaults of the DFT code."]}, "run_times": {"this_property": ["r²SCAN single point (14 atoms, 75 k-points, spin-polarised): 30 s on 4 vCPUs (Intel Xeon).", "NumPy and SciPy, dipolar sum over the spin density: 22 s on 4 vCPUs (Intel Xeon).", "r²SCAN single point with force-theorem magnetic anisotropy, continued from the converged state, 2 runs (14 atoms, 75 k-points, 600-point k-mesh for the non-self-consistent bands, spin-polarised): 7.2 to 8.9 min each on 4 vCPUs (Intel Xeon).", "Together these used 68 vCPU-minutes."]}}